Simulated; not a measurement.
{"formula": "MgTi2Pt9", "space_group": "P4/mmm", "property": "relaxed structure and formation energy", "method": {"name": "r²SCAN", "program": "our DFT code", "known_error": "On alloys and other crystals with few anions or none in our tests, it missed measured formation enthalpies by 0.05 eV per atom and volumes by 1.5% on average. Its competing phases and elements may have used any of our builds. Put on one zero, their energies agreed within 0.13 meV per atom in nine of ten, but about one magnetic run in fifty ended in another state."}, "notes": ["A learned potential took the relaxation's first steps, and DFT finished it. No distortion of lower symmetry was looked for, except any that an order of spins or orbitals brings, so the crystal may be unstable against one.", "The values with spin–orbit coupling rest on a further run, with no atom moved. All the others leave it out. In our tests on six compounds, our DFT code and VASP differed by 0.01 eV per atom on average in the coupling's effect on the formation energy.", "The hull is built from a list of measured and predicted phases of these elements, in the same method. Most of those were relaxed by a learned potential and then loosely by DFT, which in a few left the potential's cell as it was.", "In our tests the cohesive energies of 22 transition metals missed by 0.4 eV per atom on average, and a compound carries its elements' errors in proportion.", "The states at the Fermi level are averaged over about 0.1 eV.", "A label such as Pt1 counts that element's sites, in the structure's order.", "The formation energy is relative to hcp Mg, ω-Ti (lower in r²SCAN than its usual form) and fcc Pt.", "Our list of phases has no other structure of this formula, so none was compared."], "values": {"formation_energy_eV_per_atom": -0.868, "energy_above_hull_meV_per_atom": 0, "cohesive_energy_eV_per_atom": 6.05, "band_gap_eV": 0.0, "states_at_fermi_level_per_eV_per_atom": 0.55, "unenhanced_sommerfeld_coefficient_mJ_per_K2_per_mol_of_atoms": 1.29, "density_g_per_cm3": 17.23, "volume_Å3_per_atom": 15.06, "magnetic_order": "none", "formation_energy_with_spin_orbit_eV_per_atom": -0.844, "band_gap_with_spin_orbit_eV": 0.0, "states_at_fermi_level_with_spin_orbit_per_eV_per_atom": 0.59, "dimensions_of_bonding": 3, "is_polar": false, "nearest_neighbours_Å": {"Ti–Pt": 2.69, "Pt–Pt": 2.75, "Mg–Pt": 2.77}, "neighbours": {"Mg": "12 Pt (4 at 2.77 and 8 at 2.81 Å) [cuboctahedron]", "Ti": "12 Pt (4 at 2.69, 4 at 2.78 and 4 at 2.81 Å) [cuboctahedron]", "Pt1": "4 Mg at 2.77 Å and 8 Pt at 2.81 Å [cuboctahedron]", "Pt2": "8 Pt (4 at 2.75 and 4 at 2.77 Å) and 4 Ti at 2.81 Å [cuboctahedron]", "Pt3": "8 Pt at 2.75 Å and 4 Ti at 2.78 Å [cuboctahedron]", "Pt4": "2 Ti at 2.69 Å, 8 Pt (2 at 2.75, 4 at 2.77 and 2 at 2.81 Å) and 2 Mg at 2.81 Å [cuboctahedron]"}, "shortest_distances_of_other_pairs_Å": {"Mg–Ti": 3.86, "Mg–Mg": 3.92, "Ti–Ti": 3.92}, "lowest_mixture_of_other_formulas": [{"formula": "MgTiPt6", "space_group": "P4/mmm", "share_of_atoms": 0.667, "formation_energy_eV_per_atom": -0.824, "structure_is_from": "Alexandria"}, {"formula": "TiPt3", "space_group": "P6_3/mmc", "share_of_atoms": 0.333, "formation_energy_eV_per_atom": -0.919, "structure_is_from": "the Materials Project"}], "energy_above_that_mixture_meV_per_atom": -12}, "structure": {"cell": {"a": 3.923, "c": 11.744}, "sites": [["Mg", "1a", 0, 0, 0], ["Ti", "2g", 0, 0, 0.3284], ["Pt", "1c", 0.5, 0.5, 0], ["Pt", "2e", 0, 0.5, 0.5], ["Pt", "2h", 0.5, 0.5, 0.3353], ["Pt", "4i", 0, 0.5, 0.1712]], "relaxed_in": "r²SCAN", "before_relaxation": {"source": "a calculated one from the Alexandria database", "space_group": "P4/mmm", "cell": {"a": 3.95, "c": 11.846}, "sites": [["Mg", "1a", 0, 0, 0], ["Ti", "2g", 0, 0, 0.3285], ["Pt", "1c", 0.5, 0.5, 0], ["Pt", "2e", 0, 0.5, 0.5], ["Pt", "2h", 0.5, 0.5, 0.3353], ["Pt", "4i", 0, 0.5, 0.1714]]}}, "notes_on_the_results": {"notes": ["The relaxed crystal is itself among the listed phases, one from Alexandria.", "No lower state came from starting with parallel spins."]}, "run_times": {"relaxation_and_ground_state": ["The learned potential PET-MAD, first guess at the structure, which DFT may not use (12 atoms): 10 s on 4 vCPUs (AMD EPYC).", "Our DFT code, r²SCAN single point, 5 runs (12 atoms): from 9 s (243 k-points, light settings) to 23 s (243 k-points, spin-polarised, light settings) on 4 vCPUs (Intel Xeon), summing to 87 s.", "Our DFT code, r²SCAN relaxation (12 atoms, 196 k-points, 5 steps): 20 s on 16 vCPUs (Intel Xeon).", "Our DFT code, r²SCAN single point with band energies (12 atoms, 256 k-points, bands at 126 k-points): 15 s on 16 vCPUs (Intel Xeon).", "Our DFT code, r²SCAN single point with density of states (12 atoms, 128 k-points, 1,024-point k-mesh for the density of states): 15 s on 16 vCPUs (Intel Xeon).", "Our DFT code, r²SCAN+SOC single point with density of states (12 atoms, 128 k-points, 1,024-point k-mesh for the density of states): 39 s on 16 vCPUs (Intel Xeon).", "Together these used 30 vCPU-minutes."]}}